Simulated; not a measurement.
{"material": "amorphous SiO₂/largely crystalline HfO₂ with an oxide layer of 50% Al and 50% In", "family": "dipole layers between amorphous silica and largely crystalline hafnia", "design": {"dopant": "Al", "codopant": "In", "share": 50}, "added_cations_1e14_per_cm2": {"Al": 3.63, "In": 3.63}, "method": "Learned potentials made this structure. NEP89 quenched the two films, and PET-MAD relaxed them, and then, with every mass set to 25 u, melted the middle of the stack at 5000 K, held it at 3200 K for 4.5 ps, cooled it to 1400 K in 9 ps and then to 100 K, and relaxed it. r²SCAN at 500 eV (PAW, Γ point, dipole correction) then relaxed it for up to 12 steps, towards 0.12 eV/Å. Atoms tagged 0 stayed where the potentials put them, and those tagged 2 moved as one body. The undoped stacks' and crystalline oxides' values were calculated beforehand in the DFT code, with the same PAW files. A threshold shift is the vacuum step of a blank, which is the same stack with a layer of HfO₂, less this stack's.", "check_against_measurements": "This method missed its check: for six elements, differences between mean shifts were 0.32 V off, where 0.25 was allowed and predicting no change gives 0.44. That supports a large change's direction, and not its size. The other quantities are unchecked. Measured with Al alone, in other stacks: +40 mV for each 10¹⁴/cm² (Suarez-Segovia et al., IEEE Electron Device Letters), and +0.12 V for 0.56 nm of its oxide (Zheng et al., IEEE Transactions on Electron Devices, 2022). No measured shift was compared for In.", "limits": "There is no silicon channel, gate metal or fixed charge, and the layer was put at the interface by hand. The potentials have no explicit long-range electrostatics. PET-MAD's energies favour large dipoles more than r²SCAN's do, so it probably exaggerates differences between layers. The slab's free faces can set its gap. The melt's height is fixed by an assumed volume for each oxide, which the added thickness mostly repeats.", "note": "This is one small glass. Its step scatters from glass to glass by 0.6 to 1.2 V, depending on the layer, so only the mean of many is a prediction. A state's shares are as the DFT code divides it among the atoms, and another division would give other shares.", "zero_of_the_shifts": "The blank only adds HfO₂ to HfO₂, which should shift nothing, yet its vacuum step lies 0.26 ± 0.05 V from that of the stack with no layer, for an unknown cause. So the zero of these shifts is unsure by about that much, and those from the blank were mostly more negative than the measured ones.", "threshold_shift_of_all_cells_V": {"mean": 0.037, "standard_error": 0.075, "cells": 128, "mean_from_the_stack_with_no_layer": 0.302}, "r2SCAN": {"vacuum_step_hafnia_less_silica_eV": -2.097, "slab_gap_eV": 3.486, "highest_filled_state_shares": {"Si": 0.03, "O": 0.96, "Hf": 0.0, "Al": 0.0, "In": 0.01}, "lowest_empty_state_shares": {"Si": 0.01, "O": 0.55, "Hf": 0.07, "Al": 0.02, "In": 0.34}, "threshold_shift_V": 0.076, "largest_force_left_eV_per_angstrom": 0.233, "dopants": {"Al": {"effective_coordination_number": 4.16, "oxygen_bond_angstrom": 1.788, "share_of_its_oxygens_on_Si": 0.2, "share_of_its_oxygens_on_Hf": 0.73}, "In": {"effective_coordination_number": 4.65, "oxygen_bond_angstrom": 2.122, "share_of_its_oxygens_on_Si": 0.44, "share_of_its_oxygens_on_Hf": 0.62}}, "Si_O_Si_bridges": 42, "oxygens_on_one_Si": 12, "O_O_bonds": 0}, "structure_from_the_learned_potentials": {"cell_angstrom": [10.5, 10.5, 29.0], "elements": "Si O O Si O O Si O O O O O O O O O O O Si Si O Si O O O O Si Si O O Si O O Si Si O Si O Si Si O O O O Si Si O O O O O O O Si Si O O O Si Si Si O O Si O O O Si O O O Si O Hf Hf O Hf O O O Hf O O Hf O O O O O O Hf Hf Hf O O O O Hf O Hf Hf O O Hf Hf O O Hf O Hf Hf O Hf O Hf O Hf O O O O O Hf O O Hf O O O Hf O O O O O O O O O O O Hf O Hf O Al O O O In O O In O Al O O Al Al O In In O O", "tags": "11011001011100100110111101100100010001010000011110010010001101101000101011122212211221222112121122221112122112222112111122112212112121122122111211111111111111111111", "positions_angstrom": [[5.213, 9.498, 11.123], [3.483, 6.652, 10.028], [6.627, 9.704, 5.603], [9.494, 1.006, 13.885], [7.529, 6.05, 12.691], [6.718, 4.893, 7.797], [4.509, 2.993, 8.51], [5.89, 2.92, 9.356], [7.6, 8.615, 7.894], [0.259, 1.401, 12.895], [4.528, 5.526, 12.259], [8.82, 5.524, 15.132], [5.556, 5.339, 5.459], [1.045, 4.351, 6.12], [4.015, 9.916, 10.123], [8.348, 3.036, 8.46], [1.243, 9.675, 5.734], [7.492, 4.69, 10.387], [10.177, 4.267, 12.01], [0.204, 8.68, 6.51], [4.744, 8.138, 11.84], [6.698, 0.303, 13.387], [2.71, 0.268, 12.515], [9.743, 5.719, 11.37], [4.457, 6.346, 7.579], [8.225, 0.61, 12.915], [3.778, 6.803, 11.624], [7.862, 9.688, 6.68], [9.864, 2.401, 6.423], [10.136, 3.222, 10.762], [4.021, 10.445, 8.619], [7.293, 3.114, 6.012], [2.915, 6.08, 5.486], [0.637, 2.331, 9.851], [3.371, 5.82, 8.642], [4.822, 3.277, 6.93], [7.117, 3.914, 9.04], [9.012, 9.533, 9.929], [1.555, 5.878, 6.376], [8.145, 5.957, 11.15], [3.652, 4.265, 9.059], [3.831, 10.454, 5.499], [1.917, 5.953, 7.957], [3.85, 1.557, 8.709], [6.113, 4.17, 6.458], [1.806, 1.632, 12.4], [6.484, 9.368, 10.178], [8.893, 3.897, 12.991], [8.927, 2.108, 14.924], [1.891, 1.73, 6.352], [5.171, 9.845, 7.638], [1.904, 2.166, 10.891], [8.015, 0.734, 7.168], [0.844, 2.901, 6.856], [7.999, 4.955, 13.823], [9.223, 9.119, 6.002], [2.683, 10.059, 7.784], [0.941, 3.118, 8.47], [0.068, 9.728, 9.544], [7.751, 8.659, 9.512], [2.395, 0.167, 6.297], [1.017, 4.306, 12.879], [8.499, 3.704, 17.107], [8.362, 2.306, 6.989], [0.957, 9.176, 10.739], [4.749, 7.971, 5.58], [0.517, 7.113, 6.118], [4.431, 6.442, 5.965], [7.848, 7.206, 10.205], [0.293, 8.938, 8.117], [0.199, 0.852, 9.38], [5.069, 9.499, 6.039], [2.612, 2.392, 13.628], [8.945, 0.161, 18.341], [3.874, 10.448, 17.924], [3.636, 9.064, 21.721], [4.753, 7.315, 22.01], [6.118, 0.312, 23.482], [7.465, 6.187, 18.488], [3.634, 5.569, 21.722], [4.751, 0.314, 22.007], [6.64, 4.427, 14.657], [10.254, 0.248, 19.923], [7.416, 9.058, 23.111], [3.636, 2.066, 21.72], [7.133, 3.936, 19.628], [8.886, 5.561, 21.722], [6.162, 2.058, 21.524], [8.561, 0.308, 23.533], [2.469, 7.082, 12.534], [3.468, 0.552, 14.515], [2.168, 9.062, 23.115], [5.812, 5.528, 19.424], [3.312, 3.816, 23.534], [7.95, 1.744, 18.975], [1.959, 3.968, 18.692], [8.56, 3.807, 23.532], [4.75, 3.817, 22.008], [8.565, 7.31, 23.539], [7.413, 2.057, 23.108], [6.28, 8.914, 16.036], [2.125, 7.129, 19.304], [4.692, 3.814, 19.899], [2.165, 2.064, 23.11], [0.979, 10.209, 16.21], [0.869, 3.815, 23.484], [8.887, 9.058, 21.721], [1.234, 8.913, 19.369], [3.36, 4.402, 15.247], [10.005, 7.31, 22.013], [10.001, 3.809, 22.008], [0.916, 9.053, 21.53], [7.416, 5.559, 23.111], [2.366, 0.111, 19.627], [8.935, 7.477, 18.193], [3.317, 7.317, 23.541], [5.9, 2.262, 19.363], [10.282, 9.06, 17.721], [10.098, 3.74, 19.773], [5.23, 0.26, 19.745], [6.164, 9.056, 21.526], [6.124, 7.31, 23.484], [7.217, 2.072, 15.974], [4.627, 10.298, 15.959], [6.119, 3.813, 23.482], [2.165, 5.565, 23.114], [5.406, 9.057, 17.939], [0.912, 2.058, 21.526], [2.358, 1.149, 15.992], [1.39, 1.87, 19.267], [6.163, 5.56, 21.526], [2.31, 9.272, 17.53], [0.913, 5.558, 21.528], [3.352, 1.919, 18.33], [5.555, 7.07, 15.412], [3.311, 0.316, 23.532], [8.885, 2.057, 21.718], [7.913, 7.82, 16.5], [0.874, 7.309, 23.489], [0.87, 0.314, 23.483], [7.847, 9.092, 19.094], [0.938, 5.565, 19.342], [10.132, 7.349, 19.88], [10.001, 0.309, 22.008], [5.128, 5.185, 17.539], [9.854, 4.638, 16.318], [6.095, 1.484, 14.375], [5.557, 0.163, 12.218], [6.676, 9.418, 14.182], [3.619, 3.751, 17.3], [2.16, 9.482, 14.616], [7.596, 0.251, 16.679], [1.711, 8.922, 12.566], [10.064, 10.287, 14.803], [1.84, 3.868, 14.388], [10.201, 5.838, 17.666], [0.263, 1.192, 17.669], [8.602, 3.429, 18.882], [6.072, 9.007, 19.618], [5.736, 2.451, 17.347], [4.76, 5.551, 14.24], [6.911, 5.789, 16.44], [5.24, 7.404, 19.943], [0.761, 3.937, 15.712]]}, "structure_after_r2SCAN": {"cell_angstrom": [10.5, 10.5, 29.0], "elements": "Si O O Si O O Si O O O O O O O O O O O Si Si O Si O O O O Si Si O O Si O O Si Si O Si O Si Si O O O O Si Si O O O O O O O Si Si O O O Si Si Si O O Si O O O Si O O O Si O Hf Hf O Hf O O O Hf O O Hf O O O O O O Hf Hf Hf O O O O Hf O Hf Hf O O Hf Hf O O Hf O Hf Hf O Hf O Hf O Hf O O O O O Hf O O Hf O O O Hf O O O O O O O O O O O Hf O Hf O Al O O O In O O In O Al O O Al Al O In In O O", "tags": "11011001011100100110111101100100010001010000011110010010001101101000101011122212211221222112121122221112122112222112111122112212112121122122111211111111111111111111", "positions_angstrom": [[5.147, 9.301, 11.143], [3.438, 6.688, 9.995], [6.627, 9.704, 5.603], [9.693, 0.565, 13.537], [7.771, 5.996, 12.605], [6.718, 4.893, 7.797], [4.509, 2.993, 8.51], [5.882, 2.939, 9.376], [7.6, 8.615, 7.894], [0.365, 1.196, 12.605], [4.381, 5.418, 12.125], [8.946, 5.173, 15.006], [5.556, 5.339, 5.459], [1.045, 4.351, 6.12], [4.077, 9.864, 10.093], [8.348, 3.036, 8.46], [1.243, 9.675, 5.734], [7.547, 4.722, 10.349], [10.293, 4.064, 11.941], [0.204, 8.68, 6.51], [4.523, 8.062, 11.942], [6.891, 0.037, 13.213], [2.673, -0.097, 12.326], [9.932, 5.527, 11.3], [4.457, 6.346, 7.579], [8.379, 0.293, 12.601], [3.585, 6.726, 11.609], [7.862, 9.688, 6.68], [9.864, 2.401, 6.423], [10.209, 3.024, 10.719], [4.021, 10.445, 8.619], [7.293, 3.114, 6.012], [2.915, 6.08, 5.486], [0.748, 2.23, 9.791], [3.371, 5.82, 8.642], [4.822, 3.277, 6.93], [7.117, 3.914, 9.04], [8.893, 9.726, 9.814], [1.555, 5.878, 6.376], [8.372, 5.912, 11.057], [3.652, 4.265, 9.059], [3.831, 10.454, 5.499], [1.917, 5.953, 7.957], [3.85, 1.557, 8.709], [6.113, 4.17, 6.458], [1.935, 1.343, 12.198], [6.464, 8.961, 10.324], [8.977, 3.677, 12.871], [9.262, 1.48, 14.785], [1.891, 1.73, 6.352], [5.171, 9.845, 7.638], [2.064, 2.048, 10.768], [8.015, 0.734, 7.168], [0.844, 2.901, 6.856], [8.107, 4.781, 13.647], [9.223, 9.119, 6.002], [2.683, 10.059, 7.784], [0.941, 3.118, 8.47], [-0.008, 9.701, 9.523], [7.795, 8.612, 9.503], [2.395, 0.167, 6.297], [1.134, 4.072, 12.803], [8.704, 3.24, 16.869], [8.362, 2.306, 6.989], [0.722, 9.03, 10.754], [4.749, 7.971, 5.58], [0.517, 7.113, 6.118], [4.431, 6.442, 5.965], [8.271, 7.194, 10.118], [0.293, 8.938, 8.117], [0.326, 0.773, 9.302], [5.069, 9.499, 6.039], [2.734, 2.032, 13.471], [9.097, -0.319, 18.143], [4.019, 10.094, 17.539], [3.799, 8.629, 21.444], [4.916, 6.881, 21.732], [6.281, -0.122, 23.205], [7.636, 5.738, 18.235], [3.797, 5.135, 21.444], [4.914, -0.12, 21.73], [6.705, 4.276, 14.37], [10.433, -0.193, 19.664], [7.58, 8.624, 22.833], [3.799, 1.632, 21.442], [7.278, 3.487, 19.36], [9.049, 5.127, 21.444], [6.325, 1.624, 21.246], [8.724, -0.126, 23.255], [2.228, 6.907, 12.444], [3.618, 0.142, 14.213], [2.331, 8.628, 22.837], [5.974, 5.095, 19.159], [3.475, 3.382, 23.256], [8.104, 1.31, 18.657], [2.114, 3.543, 18.444], [8.724, 3.372, 23.254], [4.914, 3.383, 21.73], [8.729, 6.876, 23.261], [7.576, 1.623, 22.831], [6.459, 8.57, 15.756], [2.28, 6.708, 19.007], [4.847, 3.401, 19.635], [2.328, 1.63, 22.832], [1.153, 9.836, 15.965], [1.032, 3.38, 23.206], [9.05, 8.624, 21.444], [1.4, 8.487, 19.085], [3.489, 4.068, 15.053], [10.168, 6.876, 21.736], [10.164, 3.375, 21.731], [1.079, 8.619, 21.253], [7.579, 5.125, 22.833], [2.528, -0.324, 19.328], [9.092, 7.033, 17.918], [3.48, 6.882, 23.263], [6.02, 1.822, 19.087], [10.424, 8.636, 17.428], [10.247, 3.313, 19.516], [5.393, -0.167, 19.487], [6.327, 8.622, 21.249], [6.287, 6.876, 23.206], [7.543, 1.623, 15.864], [4.869, 9.958, 15.619], [6.282, 3.379, 23.204], [2.328, 5.131, 22.836], [5.53, 8.696, 17.647], [1.075, 1.624, 21.248], [2.629, 0.719, 15.844], [1.568, 1.444, 19.015], [6.326, 5.126, 21.248], [2.44, 8.882, 17.223], [1.077, 5.124, 21.25], [3.562, 1.532, 18.157], [5.621, 6.795, 15.221], [3.474, -0.118, 23.255], [9.048, 1.623, 21.44], [8.054, 7.419, 16.261], [1.037, 6.875, 23.211], [1.033, -0.12, 23.206], [7.984, 8.639, 18.856], [1.102, 5.141, 19.077], [10.294, 6.933, 19.607], [10.164, -0.126, 21.731], [5.273, 4.754, 17.282], [10.01, 4.233, 16.097], [6.487, 1.244, 14.237], [5.534, -0.033, 12.258], [6.939, 9.109, 13.929], [3.765, 3.319, 17.037], [2.407, 9.095, 14.497], [7.845, -0.243, 16.454], [1.352, 8.709, 12.623], [10.431, 9.708, 14.164], [1.984, 3.512, 14.227], [10.374, 5.426, 17.419], [0.444, 0.762, 17.417], [8.756, 2.989, 18.643], [6.194, 8.596, 19.328], [5.905, 1.958, 17.082], [4.809, 5.309, 14.046], [6.984, 5.467, 16.194], [5.401, 6.979, 19.651], [0.919, 3.485, 15.559]]}, "run_times": ["melt and quench of 2 cells with the learned potential PET-MAD, 64 runs (164 atoms): 1,983 to 5,738 s each on 4 vCPUs (AMD EPYC, Intel Xeon).", "r²SCAN relaxation, 128 runs (164 atoms): 97 to 1,461 s each on 16 vCPUs (AMD EPYC, Intel Xeon).", "HSE06 single point, 4 runs (164 atoms): 412 to 609 s each on 16 vCPUs (AMD EPYC)."]}